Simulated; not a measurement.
{"formula": "Ho3ScO6", "space_group": "R-3", "property": "orbital make-up of the electronic states", "method": {"name": "r²SCAN, with Löwdin's projections of the states", "program": "our DFT code", "known_error": "In our tests on 61 crystals, our DFT code and VASP agreed within 0.05 eV on a centre and 1 point on a share nine times in ten, but another choice of orbitals often changes a share by 10 to 60% of itself, and typically moves a centre by 0.1 eV, or by 0.3 for an early metal's d and 0.7 for a metal's p."}, "notes": ["Our DFT code projects the states on free atoms' orbitals, made orthogonal by Löwdin's method, and our own script averages over energy, so counts and shares are approximate.", "A shell's centre is the mean energy of the middle 80% of its filled states, over all its element's atoms, and its marks are the means around their 10% and 90% points. Its count includes its share of the bonds, so a formally empty shell has one too.", "What a shell has below the lowest energy that is counted, as in the 2s bands of N, O and F, is left out, so its count can be short.", "Energies are from the valence-band top, and states are counted down to −12 eV. A shell may have gaps between its marks, so its centre is a mean and needn't be a level. Weight in a distant band can pull a mark far out, and the centre too.", "The shares of the highest filled and the lowest empty state are means over any states that are degenerate with them. Those within 0.3 eV can differ, since a flatter band nearby can outweigh that state.", "The d shells of Ho and Sc are wide enough to take in part of the neighbours' states, so their weight in the filled states can be too high.", "The remaining notes are on the crystal's structure and ground state.", "Ho is calculated as trivalent, with its 4f electrons held in the core, so their moment and levels are left out. Its PAW file is pslibrary's, regenerated with an added f projector that was set by agreement with VASP.", "The gap in r²SCAN is usually too narrow, but the 4f levels that are left out, above all Pr's and Tb's, can really lie inside a wide gap, and make the real one narrower still."], "caution": "Some of these results are doubtful; see the notes after them.", "values": {"filled_shells": {"Ho 5d": {"electrons_per_atom": 1.2, "centre_eV": -2.03, "lower_mark_eV": -3.0, "upper_mark_eV": -0.8}, "Sc 3d": {"electrons_per_atom": 1.2, "centre_eV": -2.02, "lower_mark_eV": -2.9, "upper_mark_eV": -1.0}, "O 2p": {"electrons_per_atom": 4.9, "centre_eV": -1.46, "lower_mark_eV": -2.7, "upper_mark_eV": -0.3}}, "shares_within_0.3_eV_of_the_valence_band_top_percent": {"O 2p": 95, "Ho 5d": 2, "the rest": 3}, "shares_within_0.3_eV_of_the_conduction_band_bottom_percent": {"Sc 3d": 26, "Ho 5d": 8, "O 2p": 6, "the rest": 61}, "shares_of_the_highest_filled_state_percent": {"O 2p": 95, "Ho 5d": 3, "the rest": 2}, "shares_of_the_lowest_empty_state_percent": {"Sc 3d": 15, "Ho 5d": 5, "O 2p": 3, "the rest": 77}}, "structure": {"cell": {"a": 9.386, "c": 10.886}, "sites": [["Ho", "18f", 0.0412, 0.2669, 0.2057], ["Sc", "3a", 0, 0, 0], ["Sc", "3b", 0, 0, 0.5], ["O", "18f", 0.027, 0.2102, 0.4032], ["O", "18f", 0.0279, 0.1859, 0.8788]], "relaxed_in": "r²SCAN", "starting_structure": "a calculated one from the Materials Project"}, "ground_state": {"method": "r²SCAN", "program": "our DFT code", "energy_above_hull_meV_per_atom": 0, "magnetic_order_without_4f_moments": "none"}, "notes_on_the_results": {"notes": ["The rest of the states lies in shells that aren't named, such as most elements' outer s, or in no orbital, as between the atoms. At the conduction-band bottom it is so large that the named shells are a poor description. Most metals' empty p shells aren't projected on, so their neighbours' counts and shares take in part of that weight."]}, "run_times": {"this_property": ["Our DFT code, r²SCAN single point with density of states (20 atoms, 4×4×4 k-mesh, 9×9×9 k-mesh for the density of states): 19 s on 16 vCPUs (AMD EPYC)."]}}